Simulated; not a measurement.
{"formula": "Ca2GeSi", "space_group": "Amm2", "property": "relaxed structure and formation energy", "method": {"name": "r²SCAN", "program": "dft", "known_error": "On alloys and other crystals with few anions or none in our tests, it missed measured formation enthalpies by 0.05 eV per atom and volumes by 1.5% on average. Its competing phases and elements may have used any of our builds. Put on one zero, their energies agreed within 0.13 meV per atom in nine of ten, but about one magnetic run in fifty ended in another state."}, "notes": ["A learned potential took the relaxation's first steps, and DFT finished it. No distortion of lower symmetry was looked for, except any that an order of spins or orbitals brings, so the crystal may be unstable against one.", "The hull is built from a list of measured and predicted phases of these elements, in the same method. Most of those were relaxed by a learned potential and then loosely by DFT, which in a few left the potential's cell as it was.", "The states at the Fermi level are averaged over about 0.1 eV.", "A label such as Ca1 counts that element's sites, in the structure's order.", "The formation energy is relative to fcc Ca, diamond Ge and diamond Si.", "Our list of phases has no other structure of this formula, so none was compared."], "values": {"formation_energy_eV_per_atom": -0.677, "energy_above_hull_meV_per_atom": 6, "cohesive_energy_eV_per_atom": 3.86, "band_gap_eV": 0.0, "states_at_fermi_level_per_eV_per_atom": 0.35, "unenhanced_sommerfeld_coefficient_mJ_per_K2_per_mol_of_atoms": 0.83, "density_g_per_cm3": 3.11, "volume_Å3_per_atom": 24.14, "magnetic_order": "none", "dimensions_of_bonding": 3, "is_polar": true, "nearest_neighbours_Å": {"Ge–Si": 2.51, "Ca–Si": 3.09, "Ca–Ge": 3.1}, "neighbours": {"Ca1": "4 Si at 3.09 Å, 3 Ge (1 at 3.12 and 2 at 3.20 Å) and 8 Ca (2 at 3.55, 4 at 3.87 and 2 at 3.95 Å)", "Ca2": "4 Ge at 3.10 Å, 3 Si (1 at 3.12 and 2 at 3.20 Å) and 8 Ca (2 at 3.55, 4 at 3.87 and 2 at 3.95 Å)", "Ge": "2 Si at 2.51 Å (104° apart) and 7 Ca (4 at 3.10, 1 at 3.12 and 2 at 3.20 Å)", "Si": "2 Ge at 2.51 Å (104° apart) and 7 Ca (4 at 3.09, 1 at 3.12 and 2 at 3.20 Å)"}, "shortest_distances_of_other_pairs_Å": {"Ge–Ge": 3.95, "Si–Si": 3.95}, "lowest_mixture_of_other_formulas": [{"formula": "CaGe", "space_group": "Cmcm", "share_of_atoms": 0.5, "formation_energy_eV_per_atom": -0.757, "structure_is_from": "the Materials Project"}, {"formula": "CaSi", "space_group": "Cmcm", "share_of_atoms": 0.5, "formation_energy_eV_per_atom": -0.609, "structure_is_from": "the Materials Project"}], "energy_above_that_mixture_meV_per_atom": 6}, "structure": {"cell": {"a": 3.953, "b": 4.554, "c": 10.729}, "sites": [["Ca", "2a", 0, 0, 0], ["Ca", "2b", 0.5, 0, 0.2746], ["Ge", "2a", 0, 0, 0.7093], ["Si", "2b", 0.5, 0, 0.565]], "relaxed_in": "r²SCAN", "before_relaxation": {"source": "a calculated one from the Open Quantum Materials Database", "space_group": "Amm2", "cell": {"a": 3.959, "b": 4.543, "c": 10.82}, "sites": [["Ca", "2a", 0, 0, 0], ["Ca", "2b", 0.5, 0, 0.2768], ["Ge", "2a", 0, 0, 0.7107], ["Si", "2b", 0.5, 0, 0.5652]]}}, "notes_on_the_results": {"notes": ["The relaxed crystal is itself among the listed phases, one from OQMD.", "No moments survive from a start with parallel spins."]}, "run_times": {"relaxation_and_ground_state": ["The learned potential PET-MAD, first guess at the structure, which DFT may not use (4 atoms): 16 s on 4 vCPUs (AMD EPYC).", "r²SCAN single point, 3 runs (4 atoms): from 7 s (336 k-points, light settings) to 11 s (336 k-points, spin-polarised, light settings) on 4 vCPUs (AMD EPYC), summing to 27 s.", "r²SCAN relaxation (4 atoms, 384 k-points, 5 steps): 15 s on 4 vCPUs (AMD EPYC).", "r²SCAN relaxation (4 atoms, 2,400 k-points, 5 steps): 21 s on 16 vCPUs (AMD EPYC).", "r²SCAN single point with band energies (4 atoms, 448 k-points, bands at 369 k-points): 16 s on 4 vCPUs (AMD EPYC).", "Together these used 11 vCPU-minutes."]}}